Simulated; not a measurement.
{"formula": "SnBr2", "space_group": "Pnma", "property": "electronic permittivity and Born charges", "method": {"name": "HSE06 perturbation theory, with the ions held, on the structure from r²SCAN+rVV10", "program": "dft", "known_error": "In our tests of HSE06 on 19 crystals without moments, the electronic permittivity was typically 2% from the measured one, and at worst 35% too low."}, "notes": ["The indices and the reflectance, at normal incidence, hold well below the gap and above the vibrations, and the polarisability is by Clausius and Mossotti's relation. A single permittivity is a mean over directions, and the single index and the reflectance follow from the mean electronic permittivity. The principal indices are listed lowest first, and the birefringence is their spread.", "Tensors have x along a and y in the plane of a and b, and a Born tensor is that of the atom at its site's listed position, with a row for each direction of the field. An element's sites are numbered in the structure's order.", "The structure's stability wasn't tested in HSE06.", "The values leave out spin–orbit coupling.", "The remaining notes are on the crystal's structure and ground state.", "The gap of a halide in r²SCAN+rVV10 is typically 25 to 35% too narrow, by our tests."], "structure": {"cell": {"a": 8.574, "b": 4.181, "c": 10.433}, "sites": [["Sn", "4c", 0.1246, 0.25, 0.1684], ["Br", "4c", 0.0118, 0.25, 0.6799], ["Br", "4c", 0.3334, 0.25, 0.4483]], "relaxed_in": "r²SCAN+rVV10", "starting_structure": "a calculated one from the Materials Project"}, "values": {"electronic_permittivity": 5.27, "refractive_index": 2.3, "principal_refractive_indices": [2.19, 2.295, 2.4], "birefringence": 0.21, "reflectance_below_the_gap": 0.155, "electronic_polarisability_Å3_per_formula_unit": 13.1, "electronic_permittivity_tensor": [[4.79, 0, 0], [0, 5.76, 0], [0, 0, 5.27]], "born_charges_e": [{"site": "Sn", "mean": 3.48, "tensor": [[2.76, 0, 0.36], [0, 4.21, 0], [0.83, 0, 3.46]]}, {"site": "Br1", "mean": -1.73, "tensor": [[-1.23, 0, 0.55], [0, -2.78, 0], [0.66, 0, -1.18]]}, {"site": "Br2", "mean": -1.75, "tensor": [[-1.53, 0, 0.02], [0, -1.43, 0], [0.49, 0, -2.28]]}]}, "ground_state": {"method": "r²SCAN+rVV10", "program": "dft", "energy_above_hull_meV_per_atom": 0, "magnetic_order": "none"}, "run_times": {"this_property": ["HSE06 single point (12 atoms, 12 k-points): 15 s on 16 vCPUs (AMD EPYC).", "HSE06 DFPT permittivity and Born charges with their ground state (12 atoms, 12 k-points, further k-points of its own for the field's response): 89 s on 16 vCPUs (AMD EPYC).", "Together these used 28 vCPU-minutes."]}}